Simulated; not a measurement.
{"formula": "C10H14N4O4S", "space_group": "Fdd2", "property": "effective masses", "method": {"name": "r²SCAN+rVV10 without spin–orbit coupling or phonons, as the bare bands' conductivity masses, averaged over each edge's carriers at 300 K", "program": "The DFT code and BoltzTraP2 26.3.1"}, "notes": ["A carrier's mass is the harmonic mean over directions.", "The distance to the next band is the least at one k-point, among the states within 0.1 eV of the edge.", "Coordinates of k are in the reciprocal axes of the conventional cell.", "The remaining notes are on the crystal's structure and ground state.", "In a crystal of molecules, the gap in r²SCAN+rVV10 was typically 35 to 45% narrower than by G₀W₀ in our tests."], "structure": {"cell": {"a": 12.583, "b": 16.471, "c": 11.981}, "sites": [["C", "16b", 0.0211, 0.1328, 0], ["C", "16b", 0.0757, 0.2224, 0.8549], ["C", "16b", 0.0792, 0.3482, 0.1387], ["C", "16b", 0.101, 0.0794, 0.9766], ["C", "16b", 0.0917, 0.4179, 0.0775], ["H", "16b", 0.0091, 0.336, 0.8277], ["H", "16b", 0.0374, 0.3766, 0.5649], ["H", "16b", 0.0142, 0.3074, 0.1189], ["H", "16b", 0.0567, 0.2615, 0.4554], ["H", "16b", 0.0402, 0.4322, 0.0079], ["H", "16b", 0.1079, 0.3057, 0.7352], ["H", "16b", 0.1079, 0.0243, 0.0249], ["O", "16b", 0.053, 0.062, 0.3547], ["O", "16b", 0.0812, 0.4595, 0.713], ["N", "16b", 0.0103, 0.2022, 0.9405], ["N", "16b", 0.0585, 0.2913, 0.7994], ["S", "8a", 0, 0, 0.2837]], "relaxed_in": "r²SCAN+rVV10", "starting_structure": "a measured one from the Crystallography Open Database"}, "values": {"electron_mass_mₑ": 8.3, "electron_masses_by_direction_mₑ": {"along a": 5.3, "along c": 6.8, "along b": 35}, "electron_density_of_states_mass_mₑ": 11, "effective_density_of_conduction_states_at_300_K_per_cm3": 9.4e+20, "conduction_bottom_at": "zone-boundary point k = (0, 1, 0)", "distance_to_the_next_conduction_band_eV": 0.0, "hole_mass_mₑ": 8.2, "hole_masses_by_direction_mₑ": {"along b": 5.1, "along c": 8.8, "along a": 19}, "hole_density_of_states_mass_mₑ": 9.5, "effective_density_of_valence_states_at_300_K_per_cm3": 7.4e+20, "valence_top_at": "zone-boundary point k = (0, 1, 0)", "distance_to_the_next_valence_band_eV": 0.0}, "ground_state": {"method": "r²SCAN+rVV10", "program": "dft", "energy_above_hull_meV_per_atom": 149, "magnetic_order": "none"}, "notes_on_the_results": {"notes": ["Two bands meet at the valence top, to within 5 meV."], "on_the_method": {"known_error": "We have no test on crystals of molecules or on bands as narrow as its electrons' and holes', whose masses depend strongly on the functional, and whose real carriers often hop as small polarons."}}, "run_times": {"this_property": ["r²SCAN+rVV10 single point with band energies, 6 runs (66 atoms, 16 k-points): from 16 s (bands at 1 k-point) to 6.4 min (bands at 320 k-points) on 16 vCPUs (Intel Xeon), summing to 17 min.", "BoltzTraP2, band interpolation and Boltzmann transport (66 atoms, 8 bands, 217 irreducible k-points): 3 s on 4 vCPUs (AMD EPYC).", "Together these used 4.5 vCPU-hours."]}}